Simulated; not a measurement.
{"film": "amorphous In–Sn–Zn oxide (In:Sn:Zn = 4:1:1)", "defect": "an oxygen vacancy", "series": "Oxygen vacancies in amorphous In–Sn–Zn oxide (In:Sn:Zn = 4:1:1), from site to site", "method": "Plane-wave PAW DFT in our DFT code, at the one k-point (¼, ¼, ¼) and at the film's own fixed lattice. r²SCAN found the structures, with the middle of a smooth cutoff at 330 eV in the searches and then at 540 eV. HSE06, DD-PBE0 and HISS are single points at those structures, at 510 eV. DD-PBE0 has 1/ε∞ = 0.248 of exact exchange, by the film's calculated ε∞, and HISS is a double range-separated hybrid. An even number of electrons was relaxed without spin, and then tested for a lower magnetic state in r²SCAN, but in the hybrids only at saddles with a narrow gap. \"HSE06, relaxed\" is no single point, but has each structure converged again in HSE06. At each charge DFT relaxed starting structures about the site, and for a full shell that stayed there a learned potential proposed more. The lowest form at the site was taken, which needn't be the lowest in the cell. Where hops were searched, it then settled, step by step, into any lower minimum that it reaches with its electrons kept, either over less than 0.2 eV or, if that minimum is no hop away, by a way no higher than its lowest hop. Values are for the settled form unless they say otherwise. A vacancy lies at that O site of the perfect film which is left over when all O are matched to those by the least movement, so it can move while trapped electrons stay on some of the same metals. An ionised one often settles at another site, and its main level then includes that move. Annealing, which wasn't done, would let an ionised one find lower sites and the glass close up further about it, and so raise its levels. Where no other start held two electrons, some moved metals or an O by 1 to 3 Å to make room for them, and how fast such a form arises is unknown. A formation energy has the Fermi level at the conduction edge, counts O from ½O₂ and H from ½H₂ at rest, and has Kumagai and Oba's correction for a charge's images. A level (q/q′) is the Fermi level at which those charges tie. Levels are counted from the same method's conduction edge in the perfect cell, with its atoms at rest, so a negative one is in the gap and a positive one in the band. That edge is at Γ, from a 2×2×2 mesh. Electrons that spread over more than a quarter of the atoms are the band's, and give no value. Atoms' shares and charges, lengths and harmonic wavenumbers are r²SCAN's. A free energy adds the ideal gas and three modes for each atom that comes or goes, and no other change in the film's vibrations or edges. To see whether the glass itself had relaxed, each full shell's form was undone, with any missing O put back in the best of up to 25 holes. A form one hop away wasn't, and may include such a gain. It's the end of one of the lowest few hops, and others may end lower. A metal counts as bonded to O and to H within 2.65 and 2.45 Å for In, 2.6 and 2.35 Å for Sn and 2.5 and 2.25 Å for Zn. A bond to O is broken or made if it passes that by 0.15 Å on both sides. Coordinates are in Å from the O, the vacant site, the H or the middle of two H.", "film's_making": "The film is modelled by 6 cubic and periodic cells of 150 atoms, with no surface and no hydrogen of their own. They're fully oxidised (In at +3, Sn at +4, Zn at +2), so no cation dopes them, and they have no carriers. A learned potential cooled each from a melt, at 30 K/ps from 1,900 to 700 K, at no pressure. Its cations began mixed at random, and cells so small can't show whether they would separate. r²SCAN relaxed the cells to zero pressure, though a cube keeps a shear stress, mostly of 1 to 2 GPa, and aged them: it put a vacancy (neutral, and +2) or a proton at each O, or a hydride beside each metal atom, relaxed, undid that and relaxed again, and kept forms that were over 0.04 eV lower with no O–O or metal–metal bond. A wider search can still find lower ones. A sputtered or ALD film isn't made so, and its structure may differ.", "known_errors": "A random sample of defects was repeated, across some tens of amorphous oxides of In or Sn with various other cations. At the same structures, 34 r²SCAN levels differed in VASP by 0.03 eV, and 70 formation energies by 0.05 (root mean squares; 2 and 4% of the gap). From each method's conduction edge, 136 levels lay on average 0.53 eV higher in r²SCAN than in the RPA with G₀W₀'s edge, and 0.38 higher in HSE06 (20 and 14% of G₀W₀'s gap). DD-PBE0's and HISS's differed from the RPA's by 2 and 4% of it (root mean squares), though their gaps are 19 and 23% wider. None of those was a one-electron level, or that of a hydroxyl's own search. The following tests are of the same methods in amorphous In–Ga–Zn oxides, and not in this film. At 34 sites r²SCAN's search was repeated with twice the effort and another seed. Of their 60 forms, 49 kept their energy within 0.05 eV. Seven came out lower, by up to 0.4 eV (about 30% of r²SCAN's gap), and four higher, by up to 0.75. Forms in five compositions were relaxed again in cells eight times as large, in r²SCAN at the lower cutoff and with no new search. Some bare vacancies then gave their electrons to the band, and fell by 0.4 to 1.5 eV (30% of r²SCAN's gap or more), so the small cell can hold forms that a film wouldn't. They were all three neutral ones whose filled level lay within 0.3 eV of the conduction edge, three of 13 from there to 0.7, and seven of nine at +1 within 0.6, but none of 13 deeper forms. With electrons kept at the defect, 39 levels moved by 0.05 eV (root mean square; 4% of that gap), and 81 formation energies by 0.06, but 20 others, in which more than five atoms move over 0.5 Å, by 0.18 (15%). Where the ionised vacancy barely stays at its site, how far it settles depends on the search. ", "lab_check": "Nothing that this method gives for defects in this film has been checked against measurements. Against six measured amorphous oxides with Sn or Mg, HSE06's gaps were on average 31% too narrow, and HISS's and DD-PBE0's 12 and 15% off (root mean squares). What follows is of the same method in oxides of In, Ga and Zn alone. We found no measured thermodynamic level or formation energy of this defect in an amorphous film, so those and their trends with composition are unchecked. In crystalline ZnO, each method makes the vacancy deep, with no stable +1 charge, as is observed. Its filled level's depth there was 32% (1.0 eV) less than its absorption peak's energy in HSE06, which misses our bar of 0.8 eV, and 9 to 11% less in DD-PBE0 and HISS. With no bar set, 53 neutral vacancies' filled levels in amorphous InGaZnO₄ were compared with the mean optical depths of states in two sorts of transistor, which were put down to vacancies only by comparison with DFT. On average HSE06's were 17 and 31% too shallow, DD-PBE0's 36 and 13% too deep, and HISS's within 15%. HSE06's gap of amorphous InGaZnO₄ is 21% under measured ones, and DD-PBE0's and HISS's are 8 to 9% over.", "cell": {"atoms": "In40 Sn10 Zn10 O90", "side_Å": 12.52, "film's_density_g/cm³": 6.72}, "site": "cell 1, site 129 (In3Sn), an O that was chosen at random, apart from its cell's others", "that_O_in_the_perfect_film": {"its_metals_(and_how_many_O_each_has)": "Sn at 2.02 Å (6 O), In at 2.13 Å (6 O), In at 2.20 Å (6 O), In at 2.62 Å (6 O)", "Bader_charge_e": -1.31, "electron's_potential_energy_over_the_mean_at_O_eV": 0.31, "atoms_within_3.5_Å_xyz": "O 0.00 0.00 0.00; Sn -1.48 -1.36 -0.20; In 2.09 -0.41 0.07; In -0.12 2.19 0.25; In 0.26 0.09 -2.60; O -0.21 1.93 -1.85; O -0.44 -1.98 -1.86; O 2.12 1.81 0.28; O -2.54 -0.66 1.28; O -0.14 1.63 2.46; O -0.52 -2.82 0.86; O -2.38 -0.21 -1.88; O 2.32 0.24 -2.00; O 2.21 -0.57 2.25; O 2.23 -2.43 -0.54; In -1.71 0.21 3.02"}, "cell's_gap_eV": {"r²SCAN": 0.85, "HSE06": 1.87, "DD-PBE0": 2.54, "HISS": 2.76, "HSE06, relaxed": 1.97}, "calculated_static_permittivity_in_the_correction": 15.4, "charges": [{"charge": "+2", "starting_structures": "29, of which 4 went to another place or bonding", "has_settled_at_another_O_site": {"its_metals_(and_how_many_O_each_has)": "In at 2.08 Å (5 O), In at 2.15 Å (6 O), In at 2.27 Å (6 O), In at 2.53 Å (6 O)", "Bader_charge_e": -1.29, "electron's_potential_energy_over_the_mean_at_O_eV": 0.37}, "from_the_chosen_site_Å": 6.04, "film's_change": {"furthest_move": "O by 2.59 Å", "move_over_0.5_Å": "5 O and 1 Zn", "bonds_broken": "4 In–O and 1 Zn–O", "bonds_made": "4 In–O and 1 Zn–O"}, "atoms_within_3.5_Å_xyz": "O 1.56 -0.80 0.10; In 1.36 0.68 1.56; In 0.65 -1.11 -1.76; O -1.52 1.05 1.31; O -2.01 -1.05 -0.27; In -2.10 1.05 -0.75; In -1.51 -1.03 1.82; O 0.44 -0.87 2.64; O 1.91 2.18 0.18; O -0.69 2.43 -1.56; O 1.52 0.61 -2.52; O 0.39 -3.11 -0.92; Sn 1.42 2.47 -1.77; In 1.97 -2.83 0.41", "formation_energy_eV": {"r²SCAN": 1.61, "HSE06": 1.63, "DD-PBE0": 2.24, "HISS": 2.67, "HSE06, relaxed": 1.69}, "of_which_the_images'_correction_in_r²SCAN_eV": 0.37, "formation_energy_at_the_chosen_site,_before_it_settles_eV": {"r²SCAN": 2.77, "HSE06": 2.87, "DD-PBE0": 3.48, "HISS": 4.04, "HSE06, relaxed": 2.93}}, {"charge": "+1", "starting_structures": "4, of which 4 gave electrons to the conduction band", "no_form": "r²SCAN found none here, and the hybrids weren't tried."}, {"charge": "0", "starting_structures": "35, of which 18 gave electrons to the conduction band", "trapped_electrons": {"in_a_bond_or_lone_pair_whose_level_is_mixed_with_r²SCAN's_highest_valence_state,_or_lies_under_it": "Sn with 3 O (and gains 1.08 e), In with 5 O (and gains 0.18 e)", "closest_of_those_metals": "Sn–In at 3.01 Å, against 3.70 in the perfect film"}, "film's_change": {"furthest_move": "O by 1.15 Å", "move_over_0.5_Å": "1 O and 1 Sn", "bonds_broken": "1 In–O and 2 Sn–O", "bonds_made": "2 In–O"}, "atoms_within_3.5_Å_xyz": "Sn -0.75 -1.06 0.17; In 2.18 -0.36 0.03; In -0.17 2.37 0.27; O -0.40 1.77 -1.74; O -0.74 -1.61 -1.87; O 2.00 1.81 0.26; O -2.40 -0.61 1.18; In 0.18 0.14 -2.85; O -0.14 1.61 2.39; O 2.21 0.26 -2.03; O -0.45 -2.90 0.90; O 2.24 -0.56 2.21; O 2.18 -2.42 -0.53", "trapped_electrons'_Kohn–Sham_level_eV": {"HSE06": -1.52, "DD-PBE0": -2.17, "HISS": -2.17, "HSE06, relaxed": -1.54}, "formation_energy_eV": {"r²SCAN": 3.43, "HSE06": 3.26, "DD-PBE0": 3.27, "HISS": 3.81, "HSE06, relaxed": 3.24}}], "level_(+2/0)_from_the_conduction_edge_eV": {"r²SCAN": 0.91, "HSE06": 0.82, "DD-PBE0": 0.51, "HISS": 0.57, "HSE06, relaxed": 0.78}, "stable_charge_at_the_conduction_edge,_before_any_hop": {"r²SCAN": "+2", "HSE06": "+2", "DD-PBE0": "+2", "HISS": "+2", "HSE06, relaxed": "+2"}, "those_methods_agree_on_it": true, "levels_with_every_charge_at_the_chosen_site_eV": {"(+2/0)": {"r²SCAN": 0.33, "HSE06": 0.19, "DD-PBE0": -0.11, "HISS": -0.12, "HSE06, relaxed": 0.16}}, "repeats": [{"method": "Exact exchange with RPA correlation in our DFT code, on r²SCAN's orbitals, with a screening cutoff of 200 eV and at the same k-point and structures. The program warns of so coarse a mesh, but in one InGaZnO₄ cell a 2×2×2 one moved a level and two barriers by under 0.01 eV (about 1% of a barrier). The gap and the edge are G₀W₀'s, on r²SCAN, with a 2×2×2 mesh and a screening cutoff of 100 eV, and the images' correction is r²SCAN's.", "cell's_gap_eV": 2.15, "level_(+2/0)_from_the_conduction_edge_eV": 0.46}], "notes": ["At charge +2, the film doesn't go back once the defect is undone, but in r²SCAN stays 0.06 eV over where it began."], "note_on_the_runs": "A run of rough relaxations has up to four, with the time of all and the steps of the longest.", "run_times": ["rough r²SCAN relaxations of a search, in our DFT code, 37 runs (149 to 150 atoms): 62 to 1,618 s each on 4 vCPUs (AMD EPYC, Intel Xeon).", "relaxations with a learned potential, and not DFT, 2 runs (149 atoms): 5 to 8 s each on one shared H100.", "r²SCAN relaxation and single point, in our DFT code, 5 runs (149 to 150 atoms): 276 to 544 s each on 8 vCPUs (Intel Xeon).", "single points in HSE06, DD-PBE0, HISS, with the search for lower states, in our DFT code, 4 runs (149 to 150 atoms): 36 to 51 s each on one H100.", "HSE06 relaxation and single point, in our DFT code, 4 runs (149 to 150 atoms): 21 to 30 s each on one H100.", "the molecule O₂ in each method, in our DFT code (2 atoms): 44 s on one H200.", "r²SCAN force constants by finite differences, in our DFT code (150 atoms): 145 s on 8 vCPUs (AMD EPYC).", "single point with r²SCAN, then GW, in our DFT code (150 atoms): 39 s on one H100.", "single point with r²SCAN, then the RPA, in our DFT code, 2 runs (149 atoms): 74 to 79 s each on one H100.", "single points in r²SCAN, HSE06, DD-PBE0, HISS, with the search for lower states, in our DFT code (150 atoms): 110 s on one H100.", "single points in HSE06, with the search for lower states, in our DFT code (150 atoms): 36 s on one H100."]}